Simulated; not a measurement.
{"material": "amorphous Ga₀.₈Tm₀.₂O₁.₅ on GaN", "family": "amorphous insulators on GaN and silicon carbide", "design": {"channel": "GaN", "host": "Ga", "guest": "Tm", "share": 0.2, "nitrogen": 0}, "what": "one periodic stack of amorphous Ga₀.₈Tm₀.₂O₁.₅ and GaN(0001), with two interfaces", "formula": "Ga160Tm10H18N120O84", "method": "Quenched from the melt with the learned potential PET-MAD, and partly relaxed in r²SCAN (our DFT code) with the channel's inner planes held. The barriers use this stack's line-up, HSE06 edges for the channel, and dielectric-dependent PBE0 edges for the vibrating glass. The channel is two mirrored halves, whose backs are capped with hydrogen and face each other across a gap.", "check_against_measurements": {"summary": "Barriers for holes were compared with 18 photoemission values from three groups, mostly of simple oxides on GaN. A change of insulator within one group's values was 0.63 eV off, against 1.03 eV for predicting no change, but among the metal oxides alone it was hardly better than predicting no change. Barriers for electrons failed the same check (1.6 eV off, no better than no change), and oxynitrides, the interface's own dipole and the other properties are unchecked.", "properties": {"barrier for holes": {"bar": "missed, with an error in a change of 0.63 eV, where 0.5 was allowed and predicting no change gives 1.03", "least_change_taken_as_resolved": "0.65 eV"}}, "failed": {"barrier for electrons": "an error in a change of 1.63 eV, against a bar of 0.50 and 1.60 for predicting no change"}}, "known_limit": "Against 12 measured cases on GaN and SiC, ten of this method's conduction edges were within about 0.8 eV, as often high as low. MgO's was about 3 eV too low, and that of an oxide of Al and Ti 1.5 eV too high. So a change in the barrier for electrons between insulators was no better than predicting none. Where our DFT code holds a lanthanide's 4f shell in the core, it uses pslibrary's PAW files with an added f projector. That projector was set by agreement with VASP, so a repeat in VASP isn't wholly independent.", "caveats": ["The learned potential treated Tm as Lu. DFT has Tm with its 4f shell in the core, so the edges leave out any 4f levels.", "By our own rule, a cell is partly crystallised if its cations' strongest Bragg peak is over half a perfect crystal's. Glassy ones have 0.15 to 0.4 of it, and some lie between.", "The hybrid's gaps of these glasses can miss those of real films by about 2 eV either way. Silica's is 9.9 eV against a measured 8.9 (Afanas'ev and Stesmans, 2000), and MgO's barriers on GaN are 2.3 eV for holes and 0.1 for electrons, against a measured 1.2 and 2.8 (Supardan and colleagues, 2019)."], "against_photoemission": "This very pair wasn't compared. In the check's Ga₂O₃ on GaN, the insulator's conduction edge over the channel's valence edge is 0.38 eV below one group's measured value, and the barrier for holes is within 0.1 eV of one group's measured value. This design may miss by another amount.", "quench_ps": 14.7, "partly_crystallised": false, "strongest_bragg_peak_of_the_cations": 0.231, "barriers_ev": {"electrons": 0.595, "holes": 1.153}, "r2scan_gap_at_one_k_point_ev": 2.353, "largest_force_left_ev_angstrom": 0.188, "structure_from_learned_potential": {"lattice_angstrom": [[9.567, 5.524, 0.0], [-9.567, 5.524, 0.0], [0.0, 0.0, 46.362]], "sites_fractional": [["Ga", 0.9912, 0.4938, 0.6063], ["Ga", 0.1648, 0.831, 0.6059], ["Ga", 0.9968, 0.998, 0.6022], ["Ga", 0.1641, 0.3318, 0.6037], ["Ga", 0.3303, 0.6667, 0.6052], ["Ga", 0.3305, 0.1642, 0.6041], ["Ga", 0.4972, 0.5024, 0.6047], ["Ga", 0.6617, 0.829, 0.6036], ["Ga", 0.4978, 0.9969, 0.6051], ["Ga", 0.66, 0.33, 0.6057], ["Ga", 0.8292, 0.6633, 0.603], ["Ga", 0.8273, 0.1636, 0.6045], ["N", 0.1594, 0.6616, 0.5924], ["N", 0.3303, 0.9972, 0.5917], ["N", 0.1654, 0.1657, 0.5905], ["N", 0.3297, 0.4994, 0.5911], ["N", 0.4952, 0.8307, 0.5903], ["N", 0.4958, 0.3332, 0.5917], ["N", 0.6647, 0.6653, 0.59], ["N", 0.8297, 0.9985, 0.591], ["N", 0.662, 0.1659, 0.5911], ["N", 0.8276, 0.4944, 0.5914], ["N", 0.9986, 0.8305, 0.5908], ["N", 0.9953, 0.3298, 0.5915], ["Ga", 0.1657, 0.6659, 0.5498], ["Ga", 0.3331, 0.9993, 0.5493], ["Ga", 0.1671, 0.167, 0.5486], ["Ga", 0.3333, 0.5004, 0.5491], ["Ga", 0.499, 0.833, 0.5488], ["Ga", 0.4999, 0.3337, 0.5493], ["Ga", 0.6664, 0.6666, 0.5485], ["Ga", 0.8325, 0.9999, 0.5488], ["Ga", 0.6658, 0.1667, 0.5491], ["Ga", 0.8327, 0.4987, 0.5492], ["Ga", 0.0004, 0.8327, 0.5488], ["Ga", 0.9993, 0.3331, 0.5492], ["N", 0.0, 0.5, 0.5354], ["N", 0.1667, 0.8333, 0.5354], ["N", 0.0, 0.0, 0.5354], ["N", 0.1667, 0.3333, 0.5354], ["N", 0.3333, 0.6667, 0.5354], ["N", 0.3333, 0.1667, 0.5354], ["N", 0.5, 0.5, 0.5354], ["N", 0.6667, 0.8333, 0.5354], ["N", 0.5, 0.0, 0.5354], ["N", 0.6667, 0.3333, 0.5354], ["N", 0.8333, 0.6667, 0.5354], ["N", 0.8333, 0.1667, 0.5354], ["Ga", 0.0, 0.5, 0.4931], ["Ga", 0.1667, 0.8333, 0.4931], ["Ga", 0.0, 0.0, 0.4931], ["Ga", 0.1667, 0.3333, 0.4931], ["Ga", 0.3333, 0.6667, 0.4931], ["Ga", 0.3333, 0.1667, 0.4931], ["Ga", 0.5, 0.5, 0.4931], ["Ga", 0.6667, 0.8333, 0.4931], ["Ga", 0.5, 0.0, 0.4931], ["Ga", 0.6667, 0.3333, 0.4931], ["Ga", 0.8333, 0.6667, 0.4931], ["Ga", 0.8333, 0.1667, 0.4931], ["N", 0.1667, 0.6667, 0.4793], ["N", 0.3333, 1.0, 0.4793], ["N", 0.1667, 0.1667, 0.4793], ["N", 0.3333, 0.5, 0.4793], ["N", 0.5, 0.8333, 0.4793], ["N", 0.5, 0.3333, 0.4793], ["N", 0.6667, 0.6667, 0.4793], ["N", 0.8333, 1.0, 0.4793], ["N", 0.6667, 0.1667, 0.4793], ["N", 0.8333, 0.5, 0.4793], ["N", 0.0, 0.8333, 0.4793], ["N", 1.0, 0.3333, 0.4793], ["Ga", 0.1667, 0.6667, 0.4371], ["Ga", 0.3333, 1.0, 0.4371], ["Ga", 0.1667, 0.1667, 0.4371], ["Ga", 0.3333, 0.5, 0.4371], ["Ga", 0.5, 0.8333, 0.4371], ["Ga", 0.5, 0.3333, 0.4371], ["Ga", 0.6667, 0.6667, 0.4371], ["Ga", 0.8333, 1.0, 0.4371], ["Ga", 0.6667, 0.1667, 0.4371], ["Ga", 0.8333, 0.5, 0.4371], ["Ga", 0.0, 0.8333, 0.4371], ["Ga", 1.0, 0.3333, 0.4371], ["N", 0.0, 0.5, 0.4233], ["N", 0.1667, 0.8333, 0.4233], ["N", 0.0, 0.0, 0.4233], ["N", 0.1667, 0.3333, 0.4233], ["N", 0.3333, 0.6667, 0.4233], ["N", 0.3333, 0.1667, 0.4233], ["N", 0.5, 0.5, 0.4233], ["N", 0.6667, 0.8333, 0.4233], ["N", 0.5, 0.0, 0.4233], ["N", 0.6667, 0.3333, 0.4233], ["N", 0.8333, 0.6667, 0.4233], ["N", 0.8333, 0.1667, 0.4233], ["Ga", 0.0, 0.5, 0.3811], ["Ga", 0.1667, 0.8333, 0.3811], ["Ga", 0.0, 0.0, 0.3811], ["Ga", 0.1667, 0.3333, 0.3811], ["Ga", 0.3333, 0.6667, 0.3811], ["Ga", 0.3333, 0.1667, 0.3811], ["Ga", 0.5, 0.5, 0.3811], ["Ga", 0.6667, 0.8333, 0.3811], ["Ga", 0.5, 0.0, 0.3811], ["Ga", 0.6667, 0.3333, 0.3811], ["Ga", 0.8333, 0.6667, 0.3811], ["Ga", 0.8333, 0.1667, 0.3811], ["N", 0.1667, 0.6667, 0.3673], ["N", 0.3333, 1.0, 0.3673], ["N", 0.1667, 0.1667, 0.3673], ["N", 0.3333, 0.5, 0.3673], ["N", 0.5, 0.8333, 0.3673], ["N", 0.5, 0.3333, 0.3673], ["N", 0.6667, 0.6667, 0.3673], ["N", 0.8333, 1.0, 0.3673], ["N", 0.6667, 0.1667, 0.3673], ["N", 0.8333, 0.5, 0.3673], ["N", 0.0, 0.8333, 0.3673], ["N", 1.0, 0.3333, 0.3673], ["H", 0.3333, 1.0, 0.3453], ["H", 0.1667, 0.1667, 0.3453], ["H", 0.3333, 0.5, 0.3453], ["H", 0.5, 0.8333, 0.3453], ["H", 0.6667, 0.6667, 0.3453], ["H", 0.6667, 0.1667, 0.3453], ["H", 0.8333, 0.5, 0.3453], ["H", 0.0, 0.8333, 0.3453], ["H", 1.0, 0.3333, 0.3453], ["Ga", 0.0059, 0.5047, 0.0013], ["Ga", 0.1737, 0.834, 0.9995], ["Ga", 0.0027, 0.998, 0.9993], ["Ga", 0.1685, 0.3356, 0.9995], ["Ga", 0.3384, 0.6664, 0.0005], ["Ga", 0.338, 0.165, 0.0006], ["Ga", 0.5042, 0.5021, 0.9999], ["Ga", 0.6725, 0.8332, 0.0003], ["Ga", 0.5099, 0.0038, 0.0009], ["Ga", 0.6717, 0.3332, 0.9994], ["Ga", 0.8373, 0.6687, 0.9997], ["Ga", 0.839, 0.1661, 0.0012], ["N", 0.1732, 0.6697, 0.0144], ["N", 0.3389, 0.999, 0.0141], ["N", 0.1697, 0.1678, 0.0128], ["N", 0.3354, 0.4984, 0.0141], ["N", 0.5051, 0.8337, 0.0134], ["N", 0.5043, 0.3339, 0.0129], ["N", 0.6712, 0.6666, 0.0143], ["N", 0.8387, 0.9997, 0.0145], ["N", 0.674, 0.1698, 0.0146], ["N", 0.8363, 0.5018, 0.0137], ["N", 0.0063, 0.8336, 0.0131], ["N", 0.0036, 0.3362, 0.0137], ["Ga", 0.1677, 0.6674, 0.0562], ["Ga", 0.3338, 0.9996, 0.0561], ["Ga", 0.1668, 0.1668, 0.0555], ["Ga", 0.3335, 0.4995, 0.0559], ["Ga", 0.5008, 0.8333, 0.0558], ["Ga", 0.5009, 0.3337, 0.0555], ["Ga", 0.6674, 0.6667, 0.056], ["Ga", 0.8341, 0.9997, 0.0562], ["Ga", 0.6677, 0.1674, 0.0563], ["Ga", 0.8334, 0.5003, 0.0558], ["Ga", 0.0008, 0.8333, 0.0556], ["Ga", 0.0007, 0.3337, 0.0561], ["N", 0.0, 0.5, 0.0698], ["N", 0.1667, 0.8333, 0.0698], ["N", 0.0, 0.0, 0.0698], ["N", 0.1667, 0.3333, 0.0698], ["N", 0.3333, 0.6667, 0.0698], ["N", 0.3333, 0.1667, 0.0698], ["N", 0.5, 0.5, 0.0698], ["N", 0.6667, 0.8333, 0.0698], ["N", 0.5, 0.0, 0.0698], ["N", 0.6667, 0.3333, 0.0698], ["N", 0.8333, 0.6667, 0.0698], ["N", 0.8333, 0.1667, 0.0698], ["Ga", 0.0, 0.5, 0.112], ["Ga", 0.1667, 0.8333, 0.112], ["Ga", 0.0, 0.0, 0.112], ["Ga", 0.1667, 0.3333, 0.112], ["Ga", 0.3333, 0.6667, 0.112], ["Ga", 0.3333, 0.1667, 0.112], ["Ga", 0.5, 0.5, 0.112], ["Ga", 0.6667, 0.8333, 0.112], ["Ga", 0.5, 0.0, 0.112], ["Ga", 0.6667, 0.3333, 0.112], ["Ga", 0.8333, 0.6667, 0.112], ["Ga", 0.8333, 0.1667, 0.112], ["N", 0.1667, 0.6667, 0.1258], ["N", 0.3333, 1.0, 0.1258], ["N", 0.1667, 0.1667, 0.1258], ["N", 0.3333, 0.5, 0.1258], ["N", 0.5, 0.8333, 0.1258], ["N", 0.5, 0.3333, 0.1258], ["N", 0.6667, 0.6667, 0.1258], ["N", 0.8333, 1.0, 0.1258], ["N", 0.6667, 0.1667, 0.1258], ["N", 0.8333, 0.5, 0.1258], ["N", 0.0, 0.8333, 0.1258], ["N", 1.0, 0.3333, 0.1258], ["Ga", 0.1667, 0.6667, 0.1681], ["Ga", 0.3333, 1.0, 0.1681], ["Ga", 0.1667, 0.1667, 0.1681], ["Ga", 0.3333, 0.5, 0.1681], ["Ga", 0.5, 0.8333, 0.1681], ["Ga", 0.5, 0.3333, 0.1681], ["Ga", 0.6667, 0.6667, 0.1681], ["Ga", 0.8333, 1.0, 0.1681], ["Ga", 0.6667, 0.1667, 0.1681], ["Ga", 0.8333, 0.5, 0.1681], ["Ga", 0.0, 0.8333, 0.1681], ["Ga", 1.0, 0.3333, 0.1681], ["N", 0.0, 0.5, 0.1819], ["N", 0.1667, 0.8333, 0.1819], ["N", 0.0, 0.0, 0.1819], ["N", 0.1667, 0.3333, 0.1819], ["N", 0.3333, 0.6667, 0.1819], ["N", 0.3333, 0.1667, 0.1819], ["N", 0.5, 0.5, 0.1819], ["N", 0.6667, 0.8333, 0.1819], ["N", 0.5, 0.0, 0.1819], ["N", 0.6667, 0.3333, 0.1819], ["N", 0.8333, 0.6667, 0.1819], ["N", 0.8333, 0.1667, 0.1819], ["Ga", 0.0, 0.5, 0.2241], ["Ga", 0.1667, 0.8333, 0.2241], ["Ga", 0.0, 0.0, 0.2241], ["Ga", 0.1667, 0.3333, 0.2241], ["Ga", 0.3333, 0.6667, 0.2241], ["Ga", 0.3333, 0.1667, 0.2241], ["Ga", 0.5, 0.5, 0.2241], ["Ga", 0.6667, 0.8333, 0.2241], ["Ga", 0.5, 0.0, 0.2241], ["Ga", 0.6667, 0.3333, 0.2241], ["Ga", 0.8333, 0.6667, 0.2241], ["Ga", 0.8333, 0.1667, 0.2241], ["N", 0.1667, 0.6667, 0.2379], ["N", 0.3333, 1.0, 0.2379], ["N", 0.1667, 0.1667, 0.2379], ["N", 0.3333, 0.5, 0.2379], ["N", 0.5, 0.8333, 0.2379], ["N", 0.5, 0.3333, 0.2379], ["N", 0.6667, 0.6667, 0.2379], ["N", 0.8333, 1.0, 0.2379], ["N", 0.6667, 0.1667, 0.2379], ["N", 0.8333, 0.5, 0.2379], ["N", 0.0, 0.8333, 0.2379], ["N", 1.0, 0.3333, 0.2379], ["H", 0.3333, 1.0, 0.2599], ["H", 0.1667, 0.1667, 0.2599], ["H", 0.3333, 0.5, 0.2599], ["H", 0.5, 0.8333, 0.2599], ["H", 0.6667, 0.6667, 0.2599], ["H", 0.6667, 0.1667, 0.2599], ["H", 0.8333, 0.5, 0.2599], ["H", 0.0, 0.8333, 0.2599], ["H", 1.0, 0.3333, 0.2599], ["O", 0.6472, 0.6926, 0.6945], ["Ga", 0.9795, 0.8223, 0.9326], ["Ga", 0.3157, 0.5979, 0.7251], ["O", 0.1979, 0.4648, 0.7505], ["O", 0.0003, 0.1579, 0.9149], ["O", 0.5383, 0.8762, 0.7929], ["O", 0.2101, 0.8975, 0.7153], ["O", 0.4293, 0.039, 0.9081], ["O", 0.4673, 0.0878, 0.6937], ["O", 0.3582, 0.5637, 0.8013], ["O", 0.4704, 0.2357, 0.7463], ["O", 0.1652, 0.501, 0.9155], ["O", 0.298, 0.2493, 0.7947], ["O", 0.692, 0.0175, 0.9163], ["O", 0.9845, 0.5696, 0.8004], ["O", 0.7073, 0.526, 0.7283], ["Ga", 0.8879, 0.3428, 0.7285], ["O", 0.0006, 0.9884, 0.9592], ["O", 0.2537, 0.3708, 0.8456], ["Ga", 0.9527, 0.1292, 0.7128], ["Tm", 0.1895, 0.1706, 0.9351], ["O", 0.3233, 0.1651, 0.6451], ["O", 0.2295, 0.737, 0.7648], ["Ga", 0.0804, 0.3556, 0.8377], ["O", 0.1562, 0.0562, 0.8538], ["Ga", 0.8506, 0.4885, 0.9414], ["Ga", 0.6557, 0.9797, 0.6621], ["O", 0.4498, 0.4848, 0.756], ["O", 0.3371, 0.3668, 0.9146], ["O", 0.5698, 0.0104, 0.7405], ["O", 0.0182, 0.998, 0.6421], ["Ga", 0.4576, 0.2245, 0.7873], ["O", 0.4662, 0.7463, 0.7422], ["Ga", 0.0123, 0.6243, 0.8379], ["O", 0.6186, 0.3856, 0.8016], ["O", 0.5956, 0.6797, 0.8252], ["Ga", 0.8955, 0.8944, 0.7705], ["Ga", 0.582, 0.1769, 0.7263], ["O", 0.8139, 0.9025, 0.8506], ["O", 0.9738, 0.4612, 0.6462], ["Ga", 0.4186, 0.8781, 0.7647], ["O", 0.1615, 0.3184, 0.6438], ["O", 0.1947, 0.8348, 0.9582], ["O", 0.0859, 0.371, 0.798], ["Ga", 0.7995, 0.7183, 0.7211], ["O", 0.672, 0.541, 0.9116], ["Ga", 0.509, 0.4053, 0.7298], ["O", 0.6475, 0.334, 0.6463], ["Ga", 0.7769, 0.7409, 0.832], ["O", 0.7444, 0.3018, 0.7001], ["Tm", 0.1622, 0.4861, 0.6704], ["O", 0.5267, 0.0329, 0.9614], ["Ga", 0.0166, 0.3272, 0.9281], ["O", 0.5052, 0.5318, 0.9611], ["O", 0.6465, 0.8273, 0.6428], ["O", 0.1667, 0.7587, 0.8559], ["O", 0.7337, 0.8132, 0.7453], ["Ga", 0.2739, 0.3993, 0.78], ["O", 0.985, 0.5194, 0.7452], ["Ga", 0.5935, 0.3619, 0.8423], ["O", 0.8405, 0.6677, 0.6428], ["O", 0.5172, 0.4703, 0.8582], ["Ga", 0.3603, 0.0032, 0.944], ["O", 0.8114, 0.7285, 0.7926], ["Ga", 0.3418, 0.5126, 0.9393], ["Ga", 0.2074, 0.6271, 0.8779], ["O", 0.9729, 0.1781, 0.851], ["O", 0.018, 0.5346, 0.9615], ["O", 0.6974, 0.8355, 0.9612], ["Ga", 0.1087, 0.718, 0.7337], ["Tm", 0.7352, 0.1075, 0.774], ["O", 0.6983, 0.3333, 0.9598], ["Ga", 0.8293, 0.0503, 0.8293], ["O", 0.3268, 0.1367, 0.9611], ["O", 0.8538, 0.3325, 0.921], ["O", 0.4882, 0.3562, 0.6914], ["O", 0.9502, 0.6383, 0.9133], ["Ga", 0.6265, 0.8496, 0.717], ["O", 0.7971, 0.1495, 0.6448], ["Ga", 0.8281, 0.9932, 0.9384], ["Tm", 0.6649, 0.5294, 0.6711], ["Ga", 0.1619, 0.1651, 0.6584], ["O", 0.8374, 0.8478, 0.9145], ["O", 0.4458, 0.0479, 0.7906], ["O", 0.8366, 0.6666, 0.959], ["Tm", 0.9829, 0.0171, 0.8799], ["O", 0.2766, 0.7653, 0.9075], ["Tm", 0.2823, 0.9695, 0.8729], ["Ga", 0.1821, 0.6632, 0.9404], ["O", 0.3264, 0.6634, 0.645], ["Ga", 0.6658, 0.6776, 0.9389], ["O", 0.5096, 0.6557, 0.914], ["O", 0.905, 0.1973, 0.744], ["Ga", 0.497, 0.4914, 0.8962], ["O", 0.7438, 0.4045, 0.8638], ["O", 0.8489, 0.0063, 0.7919], ["O", 0.5007, 0.9948, 0.6445], ["Ga", 0.2739, 0.2192, 0.8357], ["O", 0.9845, 0.3136, 0.6938], ["O", 0.3796, 0.6583, 0.866], ["Ga", 0.0936, 0.9674, 0.7168], ["O", 0.1566, 0.8322, 0.6467], ["O", 0.7133, 0.1207, 0.8206], ["O", 0.7722, 0.006, 0.6968], ["Ga", 0.5216, 0.993, 0.8216], ["Ga", 0.4159, 0.5574, 0.8396], ["O", 0.4275, 0.1923, 0.8408], ["O", 0.5172, 0.5356, 0.6437], ["Ga", 0.4832, 0.2166, 0.6679], ["Ga", 0.7001, 0.1664, 0.9395], ["O", 0.2003, 0.6586, 0.704], ["Tm", 0.3297, 0.8701, 0.6783], ["O", 0.9453, 0.8255, 0.6942], ["O", 0.8441, 0.1528, 0.9615], ["O", 0.5065, 0.8355, 0.6866], ["Ga", 0.8082, 0.5622, 0.885], ["O", 0.9534, 0.7426, 0.7463], ["O", 0.1247, 0.9696, 0.9095], ["O", 0.1131, 0.1289, 0.6962], ["O", 0.323, 0.6507, 0.9607], ["O", 0.0577, 0.4924, 0.8554], ["Ga", 0.9904, 0.827, 0.6566], ["Ga", 0.8413, 0.305, 0.667], ["Tm", 0.5604, 0.6906, 0.7808], ["Tm", 0.8077, 0.5225, 0.772], ["O", 0.3541, 0.533, 0.6921], ["O", 0.4615, 0.9444, 0.8573], ["O", 0.7353, 0.2942, 0.7564], ["O", 0.1671, 0.3404, 0.9588], ["Ga", 0.1088, 0.5313, 0.7777], ["Ga", 0.4912, 0.6707, 0.6655], ["O", 0.881, 0.6793, 0.8519], ["Tm", 0.4987, 0.8602, 0.8959], ["O", 0.0142, 0.0227, 0.7439]]}, "structure_after_r2scan": {"lattice_angstrom": [[9.567, 5.524, 0.0], [-9.567, 5.524, 0.0], [0.0, 0.0, 46.362]], "sites_fractional": [["Ga", 0.9926, 0.4955, 0.6065], ["Ga", 0.1653, 0.8325, 0.6065], ["Ga", 0.9981, 0.9998, 0.6025], ["Ga", 0.1653, 0.3333, 0.6042], ["Ga", 0.3326, 0.6688, 0.6061], ["Ga", 0.331, 0.1654, 0.6045], ["Ga", 0.4985, 0.5038, 0.6055], ["Ga", 0.6627, 0.8302, 0.6042], ["Ga", 0.4986, 0.9978, 0.6054], ["Ga", 0.6603, 0.3303, 0.6054], ["Ga", 0.8307, 0.6648, 0.6032], ["Ga", 0.8282, 0.165, 0.6048], ["N", 0.1612, 0.6637, 0.5928], ["N", 0.331, 0.9985, 0.5919], ["N", 0.1663, 0.1673, 0.5907], ["N", 0.331, 0.5012, 0.5915], ["N", 0.4966, 0.832, 0.5905], ["N", 0.496, 0.3342, 0.5917], ["N", 0.666, 0.6668, 0.5902], ["N", 0.8306, 0.9998, 0.5912], ["N", 0.663, 0.1664, 0.591], ["N", 0.8284, 0.4956, 0.5915], ["N", 0.0, 0.8325, 0.5909], ["N", 0.9965, 0.3311, 0.5916], ["Ga", 0.166, 0.6662, 0.5501], ["Ga", 0.3331, 0.9994, 0.5496], ["Ga", 0.1673, 0.1673, 0.5487], ["Ga", 0.3335, 0.5008, 0.5495], ["Ga", 0.4991, 0.8331, 0.5491], ["Ga", 0.4998, 0.3339, 0.5495], ["Ga", 0.6665, 0.6668, 0.5488], ["Ga", 0.8325, 0.0, 0.549], ["Ga", 0.6659, 0.1666, 0.5492], ["Ga", 0.8328, 0.4989, 0.5493], ["Ga", 0.0006, 0.8329, 0.549], ["Ga", 0.9995, 0.3332, 0.5494], ["N", 0.0, 0.5, 0.5354], ["N", 0.1667, 0.8333, 0.5354], ["N", 0.0, 0.0, 0.5354], ["N", 0.1667, 0.3333, 0.5354], ["N", 0.3333, 0.6667, 0.5354], ["N", 0.3333, 0.1667, 0.5354], ["N", 0.5, 0.5, 0.5354], ["N", 0.6667, 0.8333, 0.5354], ["N", 0.5, 0.0, 0.5354], ["N", 0.6667, 0.3333, 0.5354], ["N", 0.8333, 0.6667, 0.5354], ["N", 0.8333, 0.1667, 0.5354], ["Ga", 0.0, 0.5, 0.4931], ["Ga", 0.1667, 0.8333, 0.4931], ["Ga", 0.0, 0.0, 0.4931], ["Ga", 0.1667, 0.3333, 0.4931], ["Ga", 0.3333, 0.6667, 0.4931], ["Ga", 0.3333, 0.1667, 0.4931], ["Ga", 0.5, 0.5, 0.4931], ["Ga", 0.6667, 0.8333, 0.4931], ["Ga", 0.5, 0.0, 0.4931], ["Ga", 0.6667, 0.3333, 0.4931], ["Ga", 0.8333, 0.6667, 0.4931], ["Ga", 0.8333, 0.1667, 0.4931], ["N", 0.1667, 0.6667, 0.4793], ["N", 0.3333, 1.0, 0.4793], ["N", 0.1667, 0.1667, 0.4793], ["N", 0.3333, 0.5, 0.4793], ["N", 0.5, 0.8333, 0.4793], ["N", 0.5, 0.3333, 0.4793], ["N", 0.6667, 0.6667, 0.4793], ["N", 0.8333, 1.0, 0.4793], ["N", 0.6667, 0.1667, 0.4793], ["N", 0.8333, 0.5, 0.4793], ["N", 0.0, 0.8333, 0.4793], ["N", 1.0, 0.3333, 0.4793], ["Ga", 0.1667, 0.6667, 0.4371], ["Ga", 0.3333, 1.0, 0.4371], ["Ga", 0.1667, 0.1667, 0.4371], ["Ga", 0.3333, 0.5, 0.4371], ["Ga", 0.5, 0.8333, 0.4371], ["Ga", 0.5, 0.3333, 0.4371], ["Ga", 0.6667, 0.6667, 0.4371], ["Ga", 0.8333, 1.0, 0.4371], ["Ga", 0.6667, 0.1667, 0.4371], ["Ga", 0.8333, 0.5, 0.4371], ["Ga", 0.0, 0.8333, 0.4371], ["Ga", 1.0, 0.3333, 0.4371], ["N", 0.0, 0.5, 0.4233], ["N", 0.1667, 0.8333, 0.4233], ["N", 0.0, 0.0, 0.4233], ["N", 0.1667, 0.3333, 0.4233], ["N", 0.3333, 0.6667, 0.4233], ["N", 0.3333, 0.1667, 0.4233], ["N", 0.5, 0.5, 0.4233], ["N", 0.6667, 0.8333, 0.4233], ["N", 0.5, 0.0, 0.4233], ["N", 0.6667, 0.3333, 0.4233], ["N", 0.8333, 0.6667, 0.4233], ["N", 0.8333, 0.1667, 0.4233], ["Ga", 0.0, 0.5, 0.3811], ["Ga", 0.1667, 0.8333, 0.3811], ["Ga", 0.0, 0.0, 0.3811], ["Ga", 0.1667, 0.3333, 0.3811], ["Ga", 0.3333, 0.6667, 0.3811], ["Ga", 0.3333, 0.1667, 0.3811], ["Ga", 0.5, 0.5, 0.3811], ["Ga", 0.6667, 0.8333, 0.3811], ["Ga", 0.5, 0.0, 0.3811], ["Ga", 0.6667, 0.3333, 0.3811], ["Ga", 0.8333, 0.6667, 0.3811], ["Ga", 0.8333, 0.1667, 0.3811], ["N", 0.1667, 0.6667, 0.3673], ["N", 0.3333, 1.0, 0.3673], ["N", 0.1667, 0.1667, 0.3673], ["N", 0.3333, 0.5, 0.3673], ["N", 0.5, 0.8333, 0.3673], ["N", 0.5, 0.3333, 0.3673], ["N", 0.6667, 0.6667, 0.3673], ["N", 0.8333, 1.0, 0.3673], ["N", 0.6667, 0.1667, 0.3673], ["N", 0.8333, 0.5, 0.3673], ["N", 0.0, 0.8333, 0.3673], ["N", 1.0, 0.3333, 0.3673], ["H", 0.3333, 1.0, 0.3453], ["H", 0.1667, 0.1667, 0.3453], ["H", 0.3333, 0.5, 0.3453], ["H", 0.5, 0.8333, 0.3453], ["H", 0.6667, 0.6667, 0.3453], ["H", 0.6667, 0.1667, 0.3453], ["H", 0.8333, 0.5, 0.3453], ["H", 0.0, 0.8333, 0.3453], ["H", 1.0, 0.3333, 0.3453], ["Ga", 0.0019, 0.5035, 0.0004], ["Ga", 0.1718, 0.8331, 0.9998], ["Ga", 0.0016, 0.9992, 0.9997], ["Ga", 0.1708, 0.3353, 0.0004], ["Ga", 0.3351, 0.6651, 0.0002], ["Ga", 0.3345, 0.1646, 0.0001], ["Ga", 0.5041, 0.5033, 0.0008], ["Ga", 0.6705, 0.8348, 0.0009], ["Ga", 0.5075, 0.0048, 0.0012], ["Ga", 0.6698, 0.3337, 0.9995], ["Ga", 0.835, 0.669, 0.0005], ["Ga", 0.8376, 0.1671, 0.0006], ["N", 0.17, 0.6675, 0.0141], ["N", 0.3366, 0.9993, 0.0141], ["N", 0.1681, 0.1662, 0.0138], ["N", 0.3365, 0.501, 0.0147], ["N", 0.5017, 0.8338, 0.0133], ["N", 0.502, 0.3331, 0.0129], ["N", 0.6704, 0.6687, 0.0149], ["N", 0.8376, 0.0014, 0.0145], ["N", 0.6729, 0.1704, 0.0146], ["N", 0.8344, 0.5017, 0.0139], ["N", 0.0051, 0.8338, 0.0133], ["N", 0.0034, 0.3365, 0.0132], ["Ga", 0.1672, 0.667, 0.056], ["Ga", 0.3335, 0.9997, 0.056], ["Ga", 0.1667, 0.1665, 0.0557], ["Ga", 0.3336, 0.5001, 0.0562], ["Ga", 0.5, 0.8332, 0.0557], ["Ga", 0.5003, 0.3332, 0.0555], ["Ga", 0.6672, 0.6669, 0.0563], ["Ga", 0.8341, 0.0003, 0.0561], ["Ga", 0.6678, 0.1675, 0.0562], ["Ga", 0.8332, 0.5002, 0.0558], ["Ga", 0.0008, 0.8335, 0.0557], ["Ga", 0.0005, 0.3338, 0.0557], ["N", 0.0, 0.5, 0.0698], ["N", 0.1667, 0.8333, 0.0698], ["N", 0.0, 0.0, 0.0698], ["N", 0.1667, 0.3333, 0.0698], ["N", 0.3333, 0.6667, 0.0698], ["N", 0.3333, 0.1667, 0.0698], ["N", 0.5, 0.5, 0.0698], ["N", 0.6667, 0.8333, 0.0698], ["N", 0.5, 0.0, 0.0698], ["N", 0.6667, 0.3333, 0.0698], ["N", 0.8333, 0.6667, 0.0698], ["N", 0.8333, 0.1667, 0.0698], ["Ga", 0.0, 0.5, 0.112], ["Ga", 0.1667, 0.8333, 0.112], ["Ga", 0.0, 0.0, 0.112], ["Ga", 0.1667, 0.3333, 0.112], ["Ga", 0.3333, 0.6667, 0.112], ["Ga", 0.3333, 0.1667, 0.112], ["Ga", 0.5, 0.5, 0.112], ["Ga", 0.6667, 0.8333, 0.112], ["Ga", 0.5, 0.0, 0.112], ["Ga", 0.6667, 0.3333, 0.112], ["Ga", 0.8333, 0.6667, 0.112], ["Ga", 0.8333, 0.1667, 0.112], ["N", 0.1667, 0.6667, 0.1258], ["N", 0.3333, 1.0, 0.1258], ["N", 0.1667, 0.1667, 0.1258], ["N", 0.3333, 0.5, 0.1258], ["N", 0.5, 0.8333, 0.1258], ["N", 0.5, 0.3333, 0.1258], ["N", 0.6667, 0.6667, 0.1258], ["N", 0.8333, 1.0, 0.1258], ["N", 0.6667, 0.1667, 0.1258], ["N", 0.8333, 0.5, 0.1258], ["N", 0.0, 0.8333, 0.1258], ["N", 1.0, 0.3333, 0.1258], ["Ga", 0.1667, 0.6667, 0.1681], ["Ga", 0.3333, 1.0, 0.1681], ["Ga", 0.1667, 0.1667, 0.1681], ["Ga", 0.3333, 0.5, 0.1681], ["Ga", 0.5, 0.8333, 0.1681], ["Ga", 0.5, 0.3333, 0.1681], ["Ga", 0.6667, 0.6667, 0.1681], ["Ga", 0.8333, 1.0, 0.1681], ["Ga", 0.6667, 0.1667, 0.1681], ["Ga", 0.8333, 0.5, 0.1681], ["Ga", 0.0, 0.8333, 0.1681], ["Ga", 1.0, 0.3333, 0.1681], ["N", 0.0, 0.5, 0.1819], ["N", 0.1667, 0.8333, 0.1819], ["N", 0.0, 0.0, 0.1819], ["N", 0.1667, 0.3333, 0.1819], ["N", 0.3333, 0.6667, 0.1819], ["N", 0.3333, 0.1667, 0.1819], ["N", 0.5, 0.5, 0.1819], ["N", 0.6667, 0.8333, 0.1819], ["N", 0.5, 0.0, 0.1819], ["N", 0.6667, 0.3333, 0.1819], ["N", 0.8333, 0.6667, 0.1819], ["N", 0.8333, 0.1667, 0.1819], ["Ga", 0.0, 0.5, 0.2241], ["Ga", 0.1667, 0.8333, 0.2241], ["Ga", 0.0, 0.0, 0.2241], ["Ga", 0.1667, 0.3333, 0.2241], ["Ga", 0.3333, 0.6667, 0.2241], ["Ga", 0.3333, 0.1667, 0.2241], ["Ga", 0.5, 0.5, 0.2241], ["Ga", 0.6667, 0.8333, 0.2241], ["Ga", 0.5, 0.0, 0.2241], ["Ga", 0.6667, 0.3333, 0.2241], ["Ga", 0.8333, 0.6667, 0.2241], ["Ga", 0.8333, 0.1667, 0.2241], ["N", 0.1667, 0.6667, 0.2379], ["N", 0.3333, 1.0, 0.2379], ["N", 0.1667, 0.1667, 0.2379], ["N", 0.3333, 0.5, 0.2379], ["N", 0.5, 0.8333, 0.2379], ["N", 0.5, 0.3333, 0.2379], ["N", 0.6667, 0.6667, 0.2379], ["N", 0.8333, 1.0, 0.2379], ["N", 0.6667, 0.1667, 0.2379], ["N", 0.8333, 0.5, 0.2379], ["N", 0.0, 0.8333, 0.2379], ["N", 1.0, 0.3333, 0.2379], ["H", 0.3333, 1.0, 0.2599], ["H", 0.1667, 0.1667, 0.2599], ["H", 0.3333, 0.5, 0.2599], ["H", 0.5, 0.8333, 0.2599], ["H", 0.6667, 0.6667, 0.2599], ["H", 0.6667, 0.1667, 0.2599], ["H", 0.8333, 0.5, 0.2599], ["H", 0.0, 0.8333, 0.2599], ["H", 1.0, 0.3333, 0.2599], ["O", 0.6498, 0.6841, 0.6925], ["Ga", 0.9724, 0.8277, 0.9355], ["Ga", 0.3163, 0.6034, 0.7255], ["O", 0.1943, 0.4689, 0.7502], ["O", 0.9851, 0.1502, 0.9131], ["O", 0.5326, 0.8841, 0.795], ["O", 0.2073, 0.9023, 0.7155], ["O", 0.4076, 0.0219, 0.9075], ["O", 0.4726, 0.0907, 0.6943], ["O", 0.3455, 0.5609, 0.8016], ["O", 0.4694, 0.2448, 0.7461], ["O", 0.1395, 0.4864, 0.9147], ["O", 0.2968, 0.2504, 0.794], ["O", 0.6772, 0.0164, 0.916], ["O", 0.9736, 0.5465, 0.8011], ["O", 0.7038, 0.5363, 0.7295], ["Ga", 0.8883, 0.3511, 0.7282], ["O", 0.997, 0.9913, 0.9597], ["O", 0.2585, 0.3556, 0.8456], ["Ga", 0.9535, 0.1383, 0.7137], ["Tm", 0.1821, 0.172, 0.9336], ["O", 0.3223, 0.1658, 0.6456], ["O", 0.2205, 0.7414, 0.7665], ["Ga", 0.0856, 0.3298, 0.8353], ["O", 0.1664, 0.048, 0.8545], ["Ga", 0.8365, 0.49, 0.9396], ["Ga", 0.6567, 0.9822, 0.6626], ["O", 0.4433, 0.4918, 0.7552], ["O", 0.3371, 0.37, 0.9143], ["O", 0.5738, 0.0199, 0.7413], ["O", 0.0201, 0.0021, 0.6424], ["Ga", 0.4622, 0.2376, 0.7869], ["O", 0.4558, 0.7564, 0.7439], ["Ga", 0.9741, 0.5487, 0.84], ["O", 0.6269, 0.4123, 0.798], ["O", 0.5833, 0.659, 0.8239], ["Ga", 0.8844, 0.9121, 0.7717], ["Ga", 0.5844, 0.1907, 0.7261], ["O", 0.7494, 0.9043, 0.8546], ["O", 0.9772, 0.4647, 0.6463], ["Ga", 0.41, 0.8828, 0.7668], ["O", 0.1632, 0.3214, 0.6443], ["O", 0.1917, 0.8305, 0.9587], ["O", 0.0824, 0.3598, 0.7967], ["Ga", 0.7898, 0.7291, 0.7205], ["O", 0.6787, 0.5403, 0.9117], ["Ga", 0.5069, 0.4143, 0.7292], ["O", 0.6463, 0.3303, 0.6458], ["Ga", 0.7623, 0.7644, 0.8335], ["O", 0.7489, 0.3171, 0.6992], ["Tm", 0.1679, 0.4921, 0.6707], ["O", 0.519, 0.0378, 0.9618], ["Ga", 0.9827, 0.3143, 0.9162], ["O", 0.5106, 0.5354, 0.9619], ["O", 0.6487, 0.8315, 0.6433], ["O", 0.1085, 0.6986, 0.8603], ["O", 0.7244, 0.8252, 0.7452], ["Ga", 0.2693, 0.3977, 0.779], ["O", 0.9856, 0.5269, 0.745], ["Ga", 0.611, 0.396, 0.8379], ["O", 0.8457, 0.6706, 0.6429], ["O", 0.5214, 0.4692, 0.8596], ["Ga", 0.3514, 0.9995, 0.9441], ["O", 0.815, 0.754, 0.795], ["Ga", 0.3428, 0.5026, 0.9422], ["Ga", 0.1897, 0.5977, 0.8789], ["O", 0.971, 0.1561, 0.8496], ["O", 0.003, 0.5338, 0.9608], ["O", 0.6873, 0.8394, 0.9617], ["Ga", 0.1074, 0.7236, 0.7339], ["Tm", 0.7297, 0.1249, 0.776], ["O", 0.6935, 0.3353, 0.9598], ["Ga", 0.8033, 0.0559, 0.8317], ["O", 0.3155, 0.1323, 0.9607], ["O", 0.8256, 0.328, 0.917], ["O", 0.49, 0.3557, 0.6915], ["O", 0.9515, 0.6503, 0.9149], ["Ga", 0.6206, 0.8903, 0.7215], ["O", 0.7986, 0.1524, 0.6449], ["Ga", 0.8136, 0.9939, 0.9378], ["Tm", 0.6726, 0.5251, 0.6713], ["Ga", 0.1621, 0.1679, 0.6593], ["O", 0.8256, 0.8456, 0.9164], ["O", 0.4435, 0.0545, 0.7887], ["O", 0.8285, 0.672, 0.9601], ["Tm", 0.9638, 0.9884, 0.8773], ["O", 0.2678, 0.7511, 0.9068], ["Tm", 0.2385, 0.9161, 0.8768], ["Ga", 0.1695, 0.6544, 0.9401], ["O", 0.3314, 0.6689, 0.6459], ["Ga", 0.6649, 0.6839, 0.9396], ["O", 0.5106, 0.6557, 0.9143], ["O", 0.8961, 0.2014, 0.7445], ["Ga", 0.501, 0.4929, 0.8973], ["O", 0.7912, 0.4859, 0.8549], ["O", 0.8368, 0.0198, 0.7941], ["O", 0.5009, 0.996, 0.6449], ["Ga", 0.2828, 0.2067, 0.8349], ["O", 0.987, 0.3203, 0.6945], ["O", 0.3657, 0.6416, 0.8664], ["Ga", 0.0866, 0.968, 0.7184], ["O", 0.1572, 0.8363, 0.6472], ["O", 0.6986, 0.138, 0.8232], ["O", 0.7719, 0.0184, 0.6976], ["Ga", 0.5059, 0.0049, 0.8226], ["Ga", 0.4064, 0.5466, 0.8394], ["O", 0.4574, 0.2155, 0.8335], ["O", 0.5217, 0.5363, 0.6442], ["Ga", 0.4828, 0.216, 0.6678], ["Ga", 0.6862, 0.1652, 0.9396], ["O", 0.2018, 0.6645, 0.7043], ["Tm", 0.3298, 0.8719, 0.6786], ["O", 0.942, 0.8344, 0.6945], ["O", 0.8312, 0.1521, 0.9607], ["O", 0.51, 0.8402, 0.6881], ["Ga", 0.8261, 0.617, 0.8849], ["O", 0.9503, 0.7501, 0.7457], ["O", 0.1087, 0.9607, 0.9099], ["O", 0.1121, 0.1331, 0.6971], ["O", 0.3099, 0.6386, 0.9604], ["O", 0.0441, 0.4418, 0.8573], ["Ga", 0.9906, 0.8316, 0.6573], ["Ga", 0.8447, 0.3086, 0.6669], ["Tm", 0.5499, 0.6941, 0.7806], ["Tm", 0.8142, 0.5404, 0.7705], ["O", 0.3576, 0.5373, 0.6932], ["O", 0.4253, 0.9262, 0.8559], ["O", 0.7332, 0.306, 0.7554], ["O", 0.1919, 0.338, 0.9612], ["Ga", 0.1077, 0.5305, 0.7779], ["Ga", 0.5031, 0.6739, 0.6676], ["O", 0.884, 0.7673, 0.8609], ["Tm", 0.491, 0.8507, 0.8934], ["O", 0.008, 0.0302, 0.7447]]}, "definitions": "The barrier for holes is the channel's valence edge less the insulator's, and that for electrons is the insulator's conduction edge less the channel's. By our own rule, the glass's valence edge passes over one filled level for every 20 anions, which in oxides usually puts it 0.2 to 0.7 eV under the highest, and with nitrogen can put it further. Its conduction edge passes over up to as many empty levels that are spread over fewer than ten atoms.", "run_times": ["r²SCAN and HSE06 on the channel's crystal in our DFT code (4 atoms): 11 s on 16 vCPUs (Intel Xeon).", "melt, quench and vibrations of the glass with PET-MAD, 6 runs (115 atoms): 1,318 to 2,578 s each on 4 vCPUs (AMD EPYC, Intel Xeon).", "r²SCAN relaxation of the glass in our DFT code, 6 runs (115 atoms): 216 to 492 s each on 16 vCPUs (Intel Xeon).", "levels of the glass in our DFT code, once with HSE06 and twice with dielectric-dependent PBE0, 6 runs (115 atoms): 475 to 921 s each on 16 vCPUs (Intel Xeon).", "melt and quench of the insulator on the channel with PET-MAD, 10 runs (302 atoms): 955 to 1,987 s each on 16 vCPUs (AMD EPYC, Intel Xeon).", "r²SCAN relaxation of the stack in our DFT code, 10 runs (392 atoms): 526 to 2,134 s each on 16 vCPUs (Intel Xeon)."]}